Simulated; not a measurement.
{"formula": "Sn2Sb2Te4S", "space_group": "P-3m1", "property": "Seebeck coefficient against doping and temperature", "of": {"carriers": "holes"}, "method": {"name": "Boltzmann equation at a constant relaxation time, on HSE06's bands with spin–orbit coupling, as our own script fitted them to its levels and r²SCAN's", "program": "The DFT code and BoltzTraP2 26.3.1", "known_error": "In our tests on five undoped semimetals at 300 K, it had the wrong sign in two, and missed the measured coefficients by 8 to 79 μV/K, while it gave another, Fe₂VAl, a false gap of about 1 eV. In later tests with the DFT code on ScAs and WSi₂, whose bands overlap by over 1 eV, it had the right signs, and missed their small coefficients by up to 7 μV/K. In our tests on 16 doped crystals with gaps under 1 eV in r²SCAN, it missed 66 measured coefficients by 20 μV/K in the median, and nine in ten by under 70. Our checks add no k-points between the lines that a note describes, so a value can occasionally be off by several times what they show, above all where many bands cross near an edge, as in a supercell."}, "notes": ["The undoped values hang on the gap, and the coefficient above all on the assumption that electrons and holes have the same relaxation time. At 300 K they hold only for a perfect crystal, since a real one's defects can outnumber so few carriers.", "Each mass is that of one parabolic band with as many holes and the same conductivity or Seebeck coefficient. Those are of the holes alone, and count the undoped crystal's own among them.", "The values without an axis are for grains of all orientations side by side.", "While one sign of carrier conducts, the coefficient depends on how the relaxation time changes with energy, and not on its length. The second set of values has scattering in proportion to the density of states, which in doped crystals missed measurements by more, nearly always falling short, and sometimes had the wrong sign.", "Doping only moves the Fermi level in the static crystal's bands, which is crude at 10²¹ per cm³. Phonon drag and polarons are left out, and whether the crystal can be so doped or so heated isn't calculated.", "The remaining notes are on the crystal's structure and ground state.", "Without spin–orbit coupling, a narrow gap in r²SCAN+rVV10 of a compound of Sb, Te, Hg or Tl can be too wide as well as too narrow.", "With spin–orbit coupling a gap in r²SCAN+rVV10 is usually too narrow, so it needn't be nearer the real one than the gap without."], "caution": "Some of these results are doubtful; see the notes after them.", "values": {"net_doping_per_cm3": [1e+18, 1e+19, 1e+20, 1e+21], "seebeck_coefficient_microvolt_per_K": {"300 K": [192, 105, 103, 42], "600 K": [133, 249, 180, 71], "900 K": [48, 204, 231, 94]}, "seebeck_coefficient_with_scattering_by_density_of_states_microvolt_per_K": {"300 K": [104, 5, -6, -3], "600 K": [57, 55, -3, 1], "900 K": [12, 42, 20, 2]}, "seebeck_coefficient_by_axis_microvolt_per_K": {"a": {"300 K": [190, 104, 95, 42], "600 K": [112, 236, 169, 73], "900 K": [29, 183, 222, 96]}, "c": {"300 K": [200, 114, 135, 42], "600 K": [268, 311, 216, null], "900 K": [null, 289, 260, null]}}, "conductivity_over_relaxation_time_1e18_per_ohm_m_s": {"300 K": [0.28, 1.8, 13, 91], "600 K": [0.44, 1.6, 12, 82], "900 K": [1.6, 2.0, 11, 72]}, "conductivity_over_relaxation_time_by_axis_1e18_per_ohm_m_s": {"a": {"300 K": [0.36, 2.4, 16, 95], "600 K": [0.58, 2.0, 14, 88], "900 K": [2.0, 2.4, 12, 78]}, "c": {"300 K": [0.11, 0.75, 8.4, 83], "600 K": [0.18, 0.82, 8.4, 72], "900 K": [0.83, 1.2, 7.7, 60]}}, "undoped_seebeck_coefficient_microvolt_per_K": {"300 K": -3, "600 K": 19, "900 K": 25}, "undoped_seebeck_coefficient_with_scattering_by_density_of_states_microvolt_per_K": {"300 K": null, "600 K": 19, "900 K": 8}, "undoped_seebeck_coefficient_by_axis_microvolt_per_K": {"a": {"300 K": -17, "600 K": -1, "900 K": 7}, "c": {"300 K": 122, "600 K": 171, "900 K": null}}, "undoped_conductivity_over_relaxation_time_1e18_per_ohm_m_s": {"300 K": 0.041, "600 K": 0.41, "900 K": 1.6}, "undoped_conductivity_over_relaxation_time_by_axis_1e18_per_ohm_m_s": {"a": {"300 K": 0.056, "600 K": 0.54, "900 K": 2.0}, "c": {"300 K": 0.013, "600 K": 0.14, "900 K": 0.81}}, "undoped_carriers_of_each_sign_per_cm3": {"300 K": 6.8e+16, "600 K": 1.2e+18, "900 K": 6.6e+18}, "fermi_level_below_the_valence_band_top_eV": {"300 K": [0.03, 0.13, 0.28, 0.48], "600 K": [-0.03, 0.08, 0.24, 0.47], "900 K": [-0.05, 0.0, 0.18, 0.44]}, "conductivity_mass_in_electron_masses": {"300 K": [0.1, 0.16, 0.21, 0.31], "600 K": [0.16, 0.18, 0.23, 0.34], "900 K": [0.23, 0.23, 0.27, 0.39]}, "seebeck_mass_in_electron_masses": {"300 K": [0.092, 0.18, 0.81, 1.4], "600 K": [0.25, 0.37, 0.86, 1.2], "900 K": [0.62, 0.66, 0.93, 1.1]}, "highest_power_factor_over_relaxation_time_1e10_W_per_m_K2_s": {"300 K": 19, "600 K": 55, "900 K": 81}, "doping_at_that_power_factor_per_cm3": {"300 K": 3e+20, "600 K": 4e+20, "900 K": 4e+20}, "seebeck_coefficient_at_that_power_factor_microvolt_per_K": {"300 K": 74, "600 K": 116, "900 K": 147}, "with_a_coefficient_of_at_least_100_microvolt_per_K": {"highest_power_factor_over_relaxation_time_1e10_W_per_m_K2_s": {"300 K": 15}, "doping_at_that_power_factor_per_cm3": {"300 K": 1e+20}, "seebeck_coefficient_at_that_power_factor_microvolt_per_K": {"300 K": 101}}, "gap_of_these_bands_eV": 0.11}, "structure": {"cell": {"a": 4.288, "c": 17.281}, "sites": [["Sn", "2d", "1/3", "2/3", 0.0904], ["Sb", "2c", 0, 0, 0.3161], ["Te", "2d", "1/3", "2/3", 0.4135], ["Te", "2d", "1/3", "2/3", 0.7998], ["S", "1a", 0, 0, 0]], "relaxed_in": "r²SCAN+rVV10", "starting_structure": "a calculated one, made by putting other elements into a structure from the Materials Project or the Crystallography Open Database and relaxing it with the learned potential PET-OMat"}, "ground_state": {"method": "r²SCAN+rVV10", "program": "dft", "energy_above_hull_meV_per_atom": 29, "magnetic_order": "none"}, "notes_on_the_results": {"notes": ["The bands are r²SCAN's, corrected by a fit to HSE06's own levels at 58 k-points. Near the edges the fit misses a point that is left out of it by about 21 meV, on average.", "The bands have a gap of 0.11 eV, against a gap of 0.01 eV in r²SCAN with spin–orbit coupling. A narrow gap or an overlap can change much with the method, and these results with it. HSE06 was made self-consistent on a thin k-mesh, which can widen a narrow gap by about 0.05 eV.", "The sums count the calculated bands' states within 1.2 eV of the band edges, with BoltzTraP2's limit on the Fermi function's argument (fd._FD_XMAX) set to 60. For the second set, our script finds the mean squared velocity at each energy in bins of 0.005 meV, on up to eight randomly shifted k-meshes.", "BoltzTraP2 interpolated the bands from 1,177 k-points that symmetry leaves distinct, and misses further points near the edges by about 2 meV. The crystal's lattice planes lie up to 17.3 Å apart, so each k-point near a band edge was put on a line of 16 across the zone, at right angles to those planes. As a check, the sums were repeated with lines of half as many, and with a Fourier series that is smoother from one line to the next, and on a coarser mesh of the interpolated bands, each time with other random shifts. That changes the given tables of Seebeck coefficients and conductivities by 5% or less, with a coefficient's size taken as at least 86 μV/K and at most 500. Any that it changes by over 5%, or doesn't give, is null, as is an axis's coefficient wherever its conductivity is. So is any mass or power factor that rests on one, or itself changes by over 10%, or whose best doping isn't settled.", "The undoped crystal's own electrons and holes change the coefficient by 10 μV/K or more up to 10¹⁸ per cm³ at 600 K and up to 10¹⁹ at 900 K, and the second set's often at heavier doping and lower temperature too. Those values hang on the gap, and on giving electrons and holes the same relaxation time.", "The highest power factor is sought among the dopings of 10¹⁷ to 10²¹ per cm³ that give the coefficient the carriers' own sign, and leave the Fermi level within 0.5 eV of the gap. At 300 K its coefficient is under 100 μV/K in size, so the carriers' own conduction of heat would leave a poor thermoelectric."]}, "run_times": {"this_property": ["r²SCAN single point, 2 runs (9 atoms): 12 s (36 k-points) and 13 s (225 k-points) on 4 vCPUs (AMD EPYC).", "r²SCAN single point with band energies (9 atoms, 98 k-points, bands at 95 k-points): 10 s on 16 vCPUs (AMD EPYC).", "r²SCAN single point with band energies, 2 runs (9 atoms, 98 k-points): 8 s (bands at 4 k-points) and 15 s (bands at 42 k-points) on 4 vCPUs (AMD EPYC).", "r²SCAN+SOC single point with band energies, 5 runs (9 atoms, 98 k-points): from 10 s (bands at 4 k-points) to 33 s (bands at 77 k-points) on 16 vCPUs (AMD EPYC), summing to 91 s.", "Gaussian-process model of a hybrid's correction to the bands, 5 runs: 1 s each on 4 vCPUs (Intel Xeon), summing to 5 s.", "HSE06+SOC single point with band energies, 4 runs (9 atoms, 16 k-points, light settings): from 2.0 min (bands at 12 k-points) to 3.0 min (bands at 18 k-points) on 16 vCPUs (AMD EPYC), summing to 9.6 min.", "r²SCAN+SOC single point with band energies, 10 runs (9 atoms, 98 k-points): from 24 s (bands at 105 k-points) to 74 s (bands at 106 k-points) on 16 vCPUs (Intel Xeon), summing to 8.4 min.", "BoltzTraP2, band interpolation and Boltzmann transport, 4 runs (9 atoms, 9 bands): from 30 s (597 irreducible k-points) to 57 s (1,177 irreducible k-points) on 4 vCPUs (AMD EPYC), summing to 3.0 min.", "Together these used 5.5 vCPU-hours."]}}